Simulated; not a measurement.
{"formula": "Mg3Sb2", "space_group": "P-3m1", "property": "point defect", "of": {"defect": "N on Sb's site"}, "method": {"name": "HSE06 supercell at one k-point, with the atoms held where r²SCAN+rVV10 left them after a search in PBEsol, and corrected for its size", "program": "VASP 6.6.1, with our DFT code for the band gap and the permittivities, and pydefect 0.10.1 for the correction", "known_error": "This sort of defect wasn't checked systematically, but donors' levels deeper than 0.1 eV were 0.3 eV from measured ones on average, and anion vacancies' 0.5 eV."}, "notes": ["Charges from +2 to −2 were calculated, in a supercell of 50 atoms whose images lie 10.7 Å apart. There, at one mean-value k-point, away from Γ, VASP relaxed 16 defect structures with PBEsol, and then, with r²SCAN+rVV10, the best at each charge that the defect held. A relaxation stops, often at its first step in the second functional, once it is predicted to gain under 4 meV more in the first or 8 meV in the second, and that gain is counted. One that runs out of steps may have up to 50 meV left. The size correction (after Kumagai and Oba) uses a static permittivity of 25 to 27 by axis.", "An electron that might trap itself beside it wasn't sought. Only the nearest neighbours are listed, so longer bonds may be left out.", "The remaining notes are on the crystal's structure and ground state.", "A real form can lie above another if it is made at high pressure or temperature. DFT can also misrank two forms, as r²SCAN puts rutile above anatase, and hcp Co above bcc.", "Without spin–orbit coupling, a narrow gap in r²SCAN+rVV10 of a compound of Sb, Te, Hg or Tl can be too wide as well as too narrow.", "With spin–orbit coupling a gap in r²SCAN+rVV10 is usually too narrow, so it needn't be nearer the real one than the gap without."], "caution": "The crystal's structure or ground state is in some doubt; see the notes after the results.", "structure": {"cell": {"a": 4.554, "c": 7.216}, "sites": [["Mg", "1a", 0, 0, 0], ["Mg", "2d", "1/3", "2/3", 0.3666], ["Sb", "2d", "1/3", "2/3", 0.7721]], "relaxed_in": "r²SCAN+rVV10", "starting_structure": "a measured one from the Crystallography Open Database"}, "values": {"host_band_gap_eV": 0.62, "stable_charges": [0], "transition_levels": []}, "ground_state": {"method": "r²SCAN+rVV10", "program": "our DFT code", "energy_above_hull_meV_per_atom": 7, "magnetic_order": "none"}, "notes_on_the_results": {"notes": ["VASP then ran HSE06 on one of the defect's structures and on the perfect cell, with the atoms held. Those are the states that were stable in r²SCAN or might become so, and the hybrid hasn't tested any other charge. The valence-band top is the perfect cell's highest level, moved by r²SCAN's step from its k-point to the true top, and the gap of 0.6 eV is HSE06's by our DFT code. These values leave out spin–orbit coupling, which narrows the ground state's gap by 0.12 eV.", "The defect is neutral at every Fermi level, with no level found in the gap. No positive state was found to be stable in the gap. No negative state was found to be stable in the gap.", "Counting from the valence-band top, the study from r²SCAN+rVV10's energies, in the same gap, has no level in the gap.", "At a charge of 0, it has 4 Mg at 2.03 Å, where Sb had 7 Mg at 2.81 to 3.10 Å (of which 3 Mg are now 4.08 to 4.14 Å away), and lies 1.1 Å off the site.", "The remaining notes are on the crystal's structure and ground state.", "The crystal lies 7 meV per atom above another structure of this formula, one from the Materials Project in space group Ia-3."]}, "run_times": {"this_property": ["Our DFT code, r²SCAN single point, 2 runs (5 atoms): 3 s (100 k-points) and 4 s (320 k-points) on 4 vCPUs (AMD EPYC).", "Our DFT code, r²SCAN single point with band energies, 4 runs (5 atoms): from 4 s (240 k-points, bands at 12 k-points) to 7 s (240 k-points, bands at 118 k-points) on 4 vCPUs (AMD EPYC), summing to 23 s.", "Our DFT code, HSE06 single point with band energies (5 atoms, 144 k-points, bands at 2 k-points): 33 s on 16 vCPUs (AMD EPYC).", "Our DFT code, r²SCAN DFPT Γ-point phonons, permittivity and Born charges with their ground state (5 atoms, 144 k-points, 1,152-point k-mesh for the density and further k-points of its own for the field's response): 46 s on 16 vCPUs (AMD EPYC).", "pydefect, finite-size charge corrections, 14 runs: 2 to 3 s each on 4 vCPUs (AMD EPYC), summing to 34 s.", "Its runs, timed or not, include those on the perfect crystal, and the semilocal search for the defect's structures."]}}